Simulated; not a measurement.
{"property": "capture of carriers at a defect's level", "host": "zinc-blende GaAs", "formula": "GaAs", "space_group": "F-43m", "defect": "O on a site of As next to Se on a site of As", "symbol": "O_As–Se_As", "level": "(+2/+1)", "series": ["Capture at the levels of O_As–Se_As in zinc-blende GaAs", "Capture at the (+2/+1) level of O_As in zinc-blende GaAs, alone and with a neighbouring defect", "Capture at the (+2/+1) level of Se_As in zinc-blende GaAs, alone and with a neighbouring defect"], "method": "Every value is calculated by DFT, and not measured, in our plane-wave PAW DFT code. Each is under its method's name: the screened hybrid HSE06; DD-r²SCAN, which is r²SCAN with a share of 1/ε∞ = 0.086 of unscreened exact exchange; the middle-range hybrid HISS; or plain r²SCAN, whose gap is too narrow. The cell has 216 sites, on r²SCAN's lattice, with one mean-value k-point and smooth cutoffs centred on 510 eV (HSE06 and HISS) and 540 eV (DD-r²SCAN and r²SCAN). The defect's runs and the band edges take large frozen cores for As. Each charge's start came from a search of many sites, shapes and spins in r²SCAN and HSE06, on an earlier build. HSE06 relaxed those starts. To find two states that a downhill path joins, one charge's structure is then given the other charge and relaxed. Each method relaxed both states at those spins, and followed each along the line through the minima, with closed shells kept unpolarised. Lower electronic states were searched for at both minima's structures, and not at the other points. The points take a looser SCF tolerance than the default, which moved a test's energy by under 0.2 meV. Where the carrier leaves its orbital on the defect, the difference of the two curves is extended as a straight line. Levels have Kumagai and Oba's correction (Phys. Rev. B 89, 195205), and count from that method's own band edges. The ions beyond the cell are added, as a second vibration that a point charge displaces, to the relaxation energies, Huang–Rhys factors, light, barriers and cross-sections. Cross-sections follow Alkauskas, Yan and Van de Walle (Phys. Rev. B 90, 075202), on each method's anharmonic curves. All take HSE06's electron–phonon coupling with the bands within 26 meV of the edge, uncorrected for the cell's charge, and a point charge's Sommerfeld factor at HSE06's harmonic mean mass. That analysis is by our own code. There is no spin–orbit coupling, dispersion term, vibrational entropy or narrowing of the gap by vibrations.", "lab_check": {"result": "This kind missed most of the marks that were set before it was compared with measurements. Only its levels passed. The figures are HSE06's, mostly for Si, Ge and GaN, and no gate oxide or silicon nitride was checked.", "levels": "Passed in HSE06 and DD-r²SCAN, and missed in the other two. 55 of 57 were found, and missed by 0.13 eV on average (10% of the gap), and by up to 0.67. DD-r²SCAN's missed by 0.13, HISS's by 0.18 and r²SCAN's by 0.28. Differences within a host missed by 0.14 eV, which is 90% of their mean size, though those over 0.2 eV had the right sign in 93% of pairs. The only three in oxides (Ga₂O₃ and ZnO) were all about 0.4 eV too shallow (34 to 71% of their depth). HSE06's gaps of GaN and AlN are 8% too narrow, and the other hybrids' 5 to 16% too wide. Oxides' gaps may be further off.", "relaxation_energies": "Missed. 20 were too large by 0.17 eV on average (53% of the measured mean), as an offset and not a factor, and the other hybrids' were larger still. In GaN about 0.07 eV of that comes from how the measured ones are defined. Changes within a host were good to 28%, and those over 0.1 eV had the right sign in 96% of pairs. Ten phonon energies were 37% too low, largely as they leave out the ions beyond the cell.", "light": "Missed. All 16 energies were too low, by 0.45 eV on average (17%; DD-r²SCAN's missed by 12% and HISS's by 11%) and by up to 1.3 in ZnO, though changes over 0.2 eV within a host all had the right sign. Ten widths in GaN were within 11% on average, but their order was unreliable.", "cross_sections": "Missed badly. 30 of 44 got a value. The 16 that release under three times their relaxation energy were off by a median factor of 10, and by up to 10⁵. The other 14 were off by a median factor of about 6,000, and by up to 10¹⁰ or more, nearly all too low, as were all 7 at attractive centres.", "barriers": "Missed. The cross-sections' own had a value for only 11, which missed by 0.02 eV on average, or as much as their size. Of the 16 classical barriers on the curves, 8 were under 0.1 eV, and the rest were 0.12 to 2.3 eV. So a high barrier or a small cross-section here doesn't show that the real capture is slow."}, "known_error": "A random sample, of 69 levels of 25 defects, was repeated in HSE06 in a cell about twice as large, at one k-point. In gaps over 2 eV the levels moved by 0.3% of the gap on average, the relaxation energies by 1.5% of their mean and the barriers by 5% of theirs. In narrower gaps those were 1.3%, 7% and 27%, the last mostly in a few cases. Cross-sections typically moved under twofold, but at worst by over 10⁵ (in Ge). By the later, fuller set of those repeats, about one in nine distances between the minima, and one in seven Huang–Rhys factors, moved by 10% or more. Searching 26 crossings in all coordinates changed their barriers by about 20% of their mean, and lowered 5 by over 0.1 eV. In a small cell, VASP's HSE06 repeated 172 sums of the two relaxation energies to 0.3% of their mean in the wider gaps, and to 0.5% in the narrower. In one more it ended in another electronic state, and was 55% higher. A barrier that rests on an extended curve is rough. Searching 61 defects again, with three times the random moves, found a lower state at 7 of their 183 stable charges (4%).", "definitions": "Q is the mass-weighted distance along the straight line from the higher charge's minimum (x = 0) to the lower's (x = 1). A charge's relaxation energy is its energy at the other's structure above its own minimum. Its phonon energy is from the cell's curvature along Q about that minimum, and its Huang–Rhys factor counts the phonons in its relaxation. A barrier on the curves is the least classical energy at which the two states meet, with the carrier at its band's edge. Tunnelling or a crossing off the line can make a real activation energy far lower, and a repulsive centre's field adds to it. Marcus's is (released − λ)²/4λ, for the mean relaxation energy λ, where the two are within twofold. A capture is inverted if it releases more than the final charge's relaxation energy. Light's energies are vertical ones, between the level and that band's edge. They're given where they lie in the gap and both charges keep the carrier on the defect, and don't show that it glows. A width is at half height, for a Gaussian. It takes one vibration along the line for all those in the cell, and so is narrower than they would give wherever soft and stiff ones both take part. A cross-section is for direct capture by many phonons alone, into one final structure, and is the coefficient over √(3kT/m), with the density-of-states mass. It leaves out capture through excited or hydrogen-like states, other vibrations, Auger capture and light, so a real one can be far larger. The carrier is taken to be in its band, though many oxides trap holes by themselves. A host's atom between the sites, with an empty site beside it, has sometimes just swung aside by about 1 Å, with its bonds whole. A small v is a vacancy.", "notes_with_values_in_HSE06_unless_they_name_another_method": ["Some of these results are doubtful; see the notes after them."], "band_gap_eV": {"HSE06": 1.35, "DD-r²SCAN": 1.35, "HISS": 1.72, "r²SCAN": 0.96}, "level_above_valence_band_eV": {"HSE06": 0.85, "DD-r²SCAN": 0.79, "HISS": 1.06, "r²SCAN": 0.58}, "distance_between_the_minima_u½Å": {"HSE06": 4.5, "DD-r²SCAN": 4.37, "HISS": 4.37, "r²SCAN": 4.23}, "longest_move_of_an_atom_Å": {"HSE06": 0.5, "DD-r²SCAN": 0.48, "HISS": 0.49, "r²SCAN": 0.47}, "part_of_each_relaxation_energy_from_ions_beyond_the_cell_eV": 0.01, "states": [{"charge": 2, "net_spin_μB": 0, "structure_in_HSE06": "One O lies 0.52 Å from a 4-fold site of As, with 3 Ga at 1.96 to 2.03 Å. One Se lies on a 4-fold site of As, with 4 Ga at 2.55 to 2.59 Å. Those two atoms are 3.57 Å apart.", "relaxation_energy_eV": {"HSE06": 0.45, "DD-r²SCAN": 0.45, "HISS": 0.52, "r²SCAN": 0.38}, "phonon_energy_meV": {"HSE06": 14, "DD-r²SCAN": 14, "HISS": 15, "r²SCAN": 13}, "Huang_Rhys_factor": {"HSE06": 32.0, "DD-r²SCAN": 31.0, "HISS": 34.0, "r²SCAN": 28.0}}, {"charge": 1, "net_spin_μB": 1, "structure_in_HSE06": "One O lies 0.63 Å from a 4-fold site of As, with 3 Ga at 1.94 to 2.01 Å. One Se lies on a 4-fold site of As, with 4 Ga at 2.54 to 2.60 Å. Those two atoms are 3.49 Å apart.", "relaxation_energy_eV": {"HSE06": 0.27, "DD-r²SCAN": 0.29, "HISS": 0.32, "r²SCAN": 0.24}, "phonon_energy_meV": {"HSE06": 13, "DD-r²SCAN": 14, "HISS": 15, "r²SCAN": 13}, "Huang_Rhys_factor": {"HSE06": 20.0, "DD-r²SCAN": 20.0, "HISS": 21.0, "r²SCAN": 18.0}}], "electron_capture": {"reaction": "O_As–Se_As(+2) + e⁻ → O_As–Se_As(+1)", "centre": "attractive", "energy_released_eV": {"HSE06": 0.5, "DD-r²SCAN": 0.55, "HISS": 0.66, "r²SCAN": 0.38}, "barrier_on_the_curves_eV": {"HSE06": "not found, as the level stops moving", "DD-r²SCAN": "not found, as the level stops moving", "HISS": "not found, as the level stops moving", "r²SCAN": 0.1}, "Marcus's_barrier_eV": {"HSE06": 0.01, "DD-r²SCAN": 0.02, "HISS": 0.03, "r²SCAN": 0.0}, "emitted_light_eV": {"HSE06": 0.23, "DD-r²SCAN": 0.26, "HISS": 0.34, "r²SCAN": 0.14}, "its_width_at_0_K_eV": {"HSE06": 0.09, "DD-r²SCAN": 0.1, "HISS": 0.1, "r²SCAN": 0.09}, "absorbed_light_that_frees_the_carrier_eV": {"HSE06": 0.95, "DD-r²SCAN": 1.0, "HISS": 1.18, "r²SCAN": 0.77}, "doubts_on_the_cross_section": "An attractive centre often captures much faster through its hydrogen-like states.", "direct_multiphonon_cross_section_at_300_K_cm²": {"r²SCAN": 2.8e-13}, "in_HSE06": {"coupling_eV_per_u½Å": 0.065, "coupling_taken_at": "O_As–Se_As(+1)", "Sommerfeld_factor_at_300_K": 5.9}}, "hole_capture": {"reaction": "O_As–Se_As(+1) + h⁺ → O_As–Se_As(+2)", "centre": "repulsive", "energy_released_eV": {"HSE06": 0.85, "DD-r²SCAN": 0.79, "HISS": 1.06, "r²SCAN": 0.58}, "barrier_rests_on_an_extended_curve_in": "HSE06, DD-r²SCAN and r²SCAN", "barrier_on_the_curves_eV": {"HSE06": 0.1, "DD-r²SCAN": 0.08, "HISS": 0.17, "r²SCAN": 0.03}, "Marcus's_barrier_eV": {"HSE06": 0.17, "DD-r²SCAN": 0.12, "HISS": 0.24, "r²SCAN": 0.05}, "emitted_light_eV": {"HSE06": 0.41, "DD-r²SCAN": 0.35, "HISS": 0.54, "r²SCAN": 0.19}, "its_width_at_0_K_eV": {"HSE06": 0.18, "DD-r²SCAN": 0.19, "HISS": 0.21}, "absorbed_light_that_frees_the_carrier_eV": {"HSE06": 1.12, "DD-r²SCAN": 1.08, "HISS": 1.38, "r²SCAN": 0.82}, "direct_multiphonon_cross_section_at_300_K_cm²": {"HSE06": 1.8e-17, "DD-r²SCAN": 4.2e-17, "HISS": 1.8e-18, "r²SCAN": 2.1e-16}, "its_range_among_the_hybrids_in_decades": 1.4, "in_HSE06": {"coupling_eV_per_u½Å": 0.0044, "coupling_taken_at": "O_As–Se_As(+2)", "Sommerfeld_factor_at_300_K": 0.13, "coefficient_at_300_K_cm³_per_s": 2.8e-10, "cross_section_cm²": {"150 K": 9.7e-19, "450 K": 5.8e-17}, "its_activation_energy_near_300_K_eV": 0.09}}, "agreement_between_methods": {"the_level_lies": {"in the gap's upper half": "HSE06, DD-r²SCAN, HISS and r²SCAN"}, "the_electron's_capture_is": {"inverted": "HSE06, DD-r²SCAN, HISS and r²SCAN"}, "the_hole's_capture_is": {"inverted": "HSE06, DD-r²SCAN, HISS and r²SCAN"}, "range_of_λ_among_the_hybrids_as_percent_of_its_mean": 17}, "atoms_in_HSE06": {"orbital_that_takes_the_carrier": "By Löwdin's projections at x = 0.4 and one k-point, which can make like atoms differ, it has 30% on Ga7 (mostly p), 6% on Ga2 (mostly p), 6% on Ga3 (mostly p), 6% on Ga1 (mostly p) and 5% on O1 (mostly s), and 16% on the half of the atoms that is furthest from the defect.", "bonds_and_near_distances_that_change_most_Å_from_+2_to_+1": ["Ga7–As3 2.391 → 2.456", "Ga7–As1 2.394 → 2.453", "Ga7–As2 2.394 → 2.453", "Ga1–Se1 2.562 → 2.597", "As1–Ga9 2.486 → 2.454", "As2–Ga8 2.486 → 2.454"], "columns": "atom | place at x = 0, in Å from the defect's middle | move to x = 1, in Å | moments at x = 0 and 1, in μB | Bader charges likewise", "nearest_atoms": ["O1 | -1.26 1.26 -0.12 | 0.06 -0.06 -0.07 | 0.00 0.06 | -1.31 -1.33", "Se1 | 1.26 -1.26 0.12 | 0.00 0.00 0.01 | 0.00 0.00 | -0.85 -0.85", "Ga1 | -0.34 0.34 1.34 | -0.03 0.03 0.01 | 0.00 0.04 | 1.14 1.13", "Ga2 | -2.71 0.27 -1.14 | -0.01 0.01 0.00 | 0.00 0.03 | 1.06 1.06", "Ga3 | -0.27 2.71 -1.14 | -0.01 0.01 0.00 | 0.00 0.03 | 1.06 1.05", "Ga4 | 2.77 0.18 -1.34 | -0.01 0.00 0.01 | 0.00 0.00 | 0.86 0.86", "Ga5 | -0.18 -2.77 -1.34 | 0.00 0.01 0.01 | 0.00 0.00 | 0.86 0.86", "Ga6 | 2.74 -2.74 1.63 | -0.01 0.01 -0.01 | 0.00 0.00 | 0.86 0.86", "Ga7 | -3.28 3.28 1.86 | 0.29 -0.29 -0.27 | 0.00 0.34 | 0.78 0.60", "As1 | -1.55 4.45 3.03 | -0.04 -0.02 -0.03 | 0.00 0.06 | -0.81 -0.81", "As2 | -4.45 1.55 3.03 | 0.02 0.04 -0.03 | 0.00 0.06 | -0.81 -0.81", "As3 | -4.45 4.45 0.13 | 0.04 -0.04 0.05 | 0.00 0.05 | -0.81 -0.81", "Ga8 | -5.86 3.02 4.45 | 0.02 -0.01 -0.02 | 0.00 0.02 | 0.81 0.81", "Ga9 | -3.02 5.86 4.45 | 0.01 -0.02 -0.02 | 0.00 0.02 | 0.81 0.81"]}, "curves_in_HSE06": {"columns": "x | Q in u½Å | the cell's energy in eV above its own minimum, of O_As–Se_As(+2) | of O_As–Se_As(+1). Brackets mark a point that the curve leaves out, as one charge's electrons are changing their state there or before it, and a dash one that wasn't obtained.", "points": ["-2.30 | -10.36 | 2.570 | –", "-1.70 | -7.64 | 1.400 | –", "-1.13 | -5.09 | 0.610 | (0.915)", "-0.56 | -2.52 | 0.146 | 0.518", "0.00 | 0.00 | 0.000 | 0.253", "0.20 | 0.90 | 0.018 | 0.183", "0.40 | 1.80 | 0.071 | 0.116", "0.60 | 2.70 | 0.158 | 0.057", "0.80 | 3.60 | 0.279 | 0.016", "1.00 | 4.50 | 0.432 | 0.000", "1.60 | 7.21 | (1.071) | 0.171", "2.12 | 9.52 | (1.773) | 0.606", "2.69 | 12.08 | (2.614) | 1.378", "3.29 | 14.79 | – | 2.403"]}, "host_crystal": {"primitive_cell_Å": ["2.8340 -2.8341 0.0000", "-2.8340 0.0000 -2.8340", "2.8340 2.8341 0.0000"], "supercell_matrix": [[3, 6, 3], [3, 0, 3], [3, 0, -3]], "nearest_image_Å": 17, "means_over_directions_in_r²SCAN": {"optical_permittivity": 11.67, "static_permittivity": 13.6, "mean_longitudinal_optical_phonon_meV": 36}, "masses_of_one_band_and_valley_in_HSE06": {"electron": {"density_of_states": 0.061, "harmonic_mean": 0.061}, "hole": {"density_of_states": 0.58, "harmonic_mean": 0.13}}}, "notes_on_the_results": {"notes_with_values_in_HSE06_unless_they_name_another_method": ["This O_As–Se_As(+1) lies 0.05 eV above the lowest that was found at that charge, though at one k-point that may only reflect how it's turned. The level between the two charges' lowest states is at 0.80 eV from the valence band's edge.", "O_As–Se_As(+1) is never the lowest charge (a negative U), by at least 0.33 eV: +2 and 0 are equal at 0.47 eV from the valence band's edge.", "In the search for starts this pair at +2 lay above its separated parts at every Fermi level, so there it isn't bound, and would last only while they can't move.", "In HSE06, DD-r²SCAN and HISS the level stops moving along the line before it reaches the conduction band. An excited state, which an extended curve may follow, or other motions could still take it there, so this doesn't show that electrons are captured slowly.", "In this host bonds that should be equal can come out slightly unequal. "]}, "run_times": ["HSE06 relaxation and search for lower electronic states in our DFT code, 3 runs (216 atoms): 54 to 80 s each on one H100.", "HSE06 in our DFT code: both charges' relaxations, the points of both curves, and the searches for lower electronic states (216 atoms): 538 s on one H100.", "HSE06 relaxation of the perfect supercell, and band edges in the primitive cell, in our DFT code (216 atoms): 16 s on one H100.", "HSE06 electron–phonon couplings with the band edges in our DFT code (216 atoms): 535 s on one H100.", "DD-r²SCAN in our DFT code: both charges' relaxations, the points of both curves, and the searches for lower electronic states (216 atoms): 626 s on one H100.", "DD-r²SCAN relaxation of the perfect supercell, and band edges in the primitive cell, in our DFT code (216 atoms): 33 s on one H100.", "HISS in our DFT code: both charges' relaxations, the points of both curves, and the searches for lower electronic states (216 atoms): 618 s on one H100.", "HISS relaxation of the perfect supercell, and band edges in the primitive cell, in our DFT code (216 atoms): 32 s on one H100.", "r²SCAN in our DFT code: both charges' relaxations, the points of both curves, and the searches for lower electronic states (216 atoms): 3,695 s on 32 vCPUs (AMD EPYC 9755).", "r²SCAN relaxation of the perfect supercell, and band edges in the primitive cell, in our DFT code (216 atoms): 182 s on 32 vCPUs (Intel Xeon)."]}